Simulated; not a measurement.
{"material": "amorphous Ta₇₈Y₂₂ oxide", "nominal_atomic_percent": {"O": 69.51, "Ta": 23.78, "Y": 6.71}, "how_its_cells_were_made": "The learned potential PET-MAD-S 1.6 cooled 6 melts of about 98 atoms (starting temperature 4200 to 4400 K) at 93 to 97 K/ps, with its pressure corrected to DFT's, to 45% of their starting temperature, and then to 300 K in a few ps. VASP, in r²SCAN+rVV10 without spin, then relaxed each glass's atoms and volume at 0 K. Springs kept the hot anions from pairing. So fast a quench leaves more disorder than a real glass has, and the composition may really crystallise or unmix.", "cell": "Number 3 of 6. One cell's values scatter about the glass's.", "atoms_in_the_cell": {"O": 68, "Ta": 23, "Y": 7}, "structure": {"method": "A learned potential's quench, last relaxed in r²SCAN+rVV10 by our DFT code.", "cubic_cell_side_angstrom": 10.963, "positions_angstrom": {"O": [[10.24, 1.25, 0.25], [6.78, 2.39, 0.41], [1.85, 0.32, 0.48], [4.73, 6.95, 10.92], [4.07, 6.47, 3.04], [7.6, 10.89, 8.43], [0.65, 4.49, 7.67], [1.57, 9.07, 7.23], [0.38, 5.28, 10.31], [2.1, 6.8, 6.62], [9.09, 3.72, 0.5], [1.94, 1.6, 5.95], [10.02, 9.13, 7.08], [3.85, 10.28, 6.87], [6.34, 4.87, 10.55], [4.15, 8.12, 8.47], [9.36, 3.48, 8.59], [7.22, 7.17, 0.91], [6.4, 9.13, 10.29], [10.76, 6.94, 8.37], [5.15, 4.24, 6.47], [1.84, 7.68, 2.75], [8.33, 10.4, 0.7], [4.59, 1.53, 8.78], [5.78, 5.77, 8.2], [8.03, 9.17, 2.96], [6.97, 2.62, 8.86], [3.28, 10.55, 2.97], [0.15, 9.8, 10.07], [10.74, 9.76, 2.22], [5.66, 10.56, 1.34], [7.16, 7.79, 7.53], [5.66, 8.06, 2.46], [7.36, 7.15, 4.98], [4.01, 10.29, 10.24], [4.84, 1.76, 6.01], [0.09, 8.39, 4.78], [4.31, 3.43, 3.62], [8.46, 1.0, 3.0], [10.92, 1.38, 3.05], [10.55, 7.41, 0.87], [10.28, 6.07, 6.11], [7.72, 9.85, 5.92], [1.33, 2.57, 10.12], [3.26, 4.88, 9.74], [1.58, 4.51, 2.12], [2.27, 4.54, 4.84], [4.29, 4.59, 1.41], [10.68, 3.28, 5.58], [10.37, 0.88, 8.4], [5.24, 9.46, 4.39], [8.95, 8.4, 9.46], [4.25, 1.82, 1.08], [10.05, 6.42, 3.14], [3.47, 8.88, 1.24], [2.87, 8.66, 4.85], [6.56, 4.84, 4.72], [9.43, 3.75, 3.29], [6.29, 2.16, 3.26], [4.8, 7.18, 6.0], [1.96, 0.54, 8.42], [2.77, 3.21, 7.7], [6.64, 4.77, 2.19], [9.75, 0.87, 5.69], [7.69, 2.55, 5.46], [8.59, 5.66, 9.46], [8.1, 5.19, 6.83], [1.85, 7.84, 10.08]], "Ta": [[5.64, 3.06, 1.78], [6.93, 9.17, 1.18], [0.66, 0.76, 9.9], [7.87, 3.82, 10.13], [6.19, 5.96, 6.38], [7.02, 8.92, 4.5], [8.28, 9.24, 7.8], [10.82, 7.98, 10.09], [9.72, 0.31, 1.76], [1.61, 4.24, 9.39], [0.09, 8.02, 2.89], [3.11, 4.8, 3.07], [0.39, 7.63, 6.52], [3.79, 8.71, 3.23], [3.53, 1.1, 7.3], [9.67, 5.24, 7.92], [3.38, 8.34, 6.7], [3.62, 8.38, 10.28], [9.58, 2.05, 4.16], [3.56, 0.04, 1.13], [5.58, 6.21, 1.57], [1.49, 3.47, 6.15], [5.88, 3.01, 5.0]], "Y": [[0.48, 10.94, 6.7], [6.8, 7.02, 9.64], [8.52, 1.75, 7.42], [8.78, 5.33, 4.58], [4.87, 3.86, 8.68], [10.51, 4.96, 1.48], [6.15, 0.54, 10.05]]}}, "density": {"method": "The volume that VASP's r²SCAN+rVV10 gave after the learned potential's quench.", "known_error": "It was 4% from the measured density (root mean square) in 45 oxide glasses and dense films.", "g_per_cm3": 7.4}, "thermal_conductivity": {"method": "Calculated by the harmonic theory of Allen and Feldman, in r²SCAN+rVV10 without spin, by our plane-wave PAW DFT code. That relaxed the cell's atoms again at its volume, to 0.003 eV/Å, and found its force constants by perturbation theory, at 500 eV and Γ. They were interpolated to 4×4×4 wavevectors, with the long-ranged forces of the Born charges. A mode's diffusivity sums its couplings to the others by the heat flux, and we gave that sum's delta function a Gaussian's standard deviation of 1.1 meV, which is four spacings of the lower half of the modes. The modes have Bose–Einstein statistics, and the structure is frozen at every temperature. Anharmonicity, the long free paths of sound waves, any electrons' heat and a film's interfaces are left out.", "known_error": "It usually reads low, and it failed its check on films. For about 55 bulk oxide glasses at room temperature, it gave a median 0.8 of the measured value, and 0.65 to 1.1 for eight in ten. About a quarter of those were measured as diffusivities, which we multiplied by our own heat capacities. For 19 oxide and nitride films the median was 0.8 too, but that range was 0.5 to 1.6, and it predicted the changes between one laboratory's films no better than assuming none. In–Zn and In–Ga–Zn oxides read 0.45 to 0.75, and no oxide of Hf or Zr could be checked. Other temperatures are nearly unchecked, and the cold values can be much lower still, as Si₃N₄'s was at 100 K.", "at_300_k_w_per_m_k": 0.705, "along_x_y_and_z_at_300_k_w_per_m_k": [0.701, 0.71, 0.703], "by_temperature_w_per_m_k": {"100 K": 0.376, "150 K": 0.503, "200 K": 0.593, "250 K": 0.658, "300 K": 0.705, "400 K": 0.766, "500 K": 0.801, "600 K": 0.822}}, "dielectric_response": {"method": "Perturbation theory in r²SCAN+rVV10 by our DFT code, on a shifted 2×2×2 mesh, with the ions' part from the harmonic modes at Γ. One soft mode can dominate that part in a cell.", "known_error": "These weren't themselves checked against measurements. In 356 oxide cells both constants were a median 2% above those of a method in VASP, whose static constant erred by about 25% against measured oxides. That one was 1.6 to 1.8 times too high for five of nine films with much La or Zr, and only 0.4 to 0.6 of the four highest measured constants, those of Nb₂O₅, SrTa₂O₆, LaLuO₃ and a bismuth borate.", "electronic_dielectric_constant": 4.28, "static_dielectric_constant": 19.2, "mean_born_charges_e": {"O": -2.43, "Ta": 5.96, "Y": 4.06}}, "run_times": ["r²SCAN+rVV10 relaxation, perturbation theory with a field and Allen–Feldman sums in our DFT code (98 atoms): 542 s on 16 vCPUs (AMD EPYC)."]}